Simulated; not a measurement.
{"formula": "Sc6GaTe5", "space_group": "C2/m", "property": "Bader charges", "method": {"name": "r²SCAN+rVV10, with Bader's analysis of the density", "program": "our DFT code", "known_error": "In our tests on over 100 crystals, our DFT code's and VASP's mean charges of an element differed by 0.01 e in the median, and by about 0.3 e at most, in perchlorates, where our DFT code's match a calculation with all the electrons."}, "notes": ["A Bader charge is not an oxidation state: in a salt it's usually smaller, and in an alloy it also counts how the atoms share the space.", "Our own script averages the atoms' charges, and gives any maximum of the density on a bond between two like atoms of a non-metal or metalloid to those atoms.", "Electrons between the atoms, as in an electride, count as an atom's unless the density has a maximum there.", "The values leave out spin–orbit coupling."], "structure": {"cell": {"a": 7.14, "b": 12.329, "c": 7.126, "beta": 109.52}, "sites": [["Sc", "4i", 0.2237, 0, 0.763], ["Sc", "8j", 0.2288, 0.1528, 0.2308], ["Ga", "2a", 0, 0, 0], ["Te", "2d", 0, 0.5, 0.5], ["Te", "4g", 0, 0.3353, 0], ["Te", "4h", 0, 0.175, 0.5]], "relaxed_in": "r²SCAN+rVV10", "starting_structure": "a calculated one from the Alexandria database"}, "values": {"mean_charges_e": {"Sc": 1.53, "Ga": -2.13, "Te": -1.41}, "mean_basin_volumes_Å3": {"Sc": 12.5, "Ga": 32.1, "Te": 37.7}}, "ground_state": {"method": "r²SCAN+rVV10", "program": "our DFT code", "energy_above_hull_meV_per_atom": 20, "magnetic_order": "none"}, "run_times": {"this_property": ["Our DFT code, r²SCAN+rVV10 single point with Bader charges (12 atoms, 288 k-points): 22 s on 16 vCPUs (AMD EPYC)."]}}